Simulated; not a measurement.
{"series": "Ions by the loss of X from Te(SiMe3)X, in the gas", "what_changes": "the ligand X", "about": "These values are gathered from the members' own records, and the series may have further members that aren't given here. A pair of members is compared in the methods that have both. The methods disagree on it if two put it in opposite orders, each by more than any stated margin, and it's otherwise too close to tell if one is within that margin. Signs are counted likewise. A percentage is null where the mean size is within the margin. Agreement between methods doesn't show that they're right.", "quantities": [{"quantity": "the threshold at 0 K of dissociative attachment, with the electron on what is lost, in eV", "methods_and_checks": ["A threshold is the least energy that an electron has to bring for the parts at rest, with no barrier or resonance calculated, and a negative one means that the step gives out energy. Single points in PySCF, in a triple-zeta basis with diffuse functions (quadruple zeta for CCSD(T)), on ωB97X-D3(BJ) structures, with a shared spin–orbit shift and, unless the value is vertical, zero-point energy. A member may never have been made. Each ion has the lowest form that any start reached. Other isomers weren't searched for, and may lie lower. Thresholds of attachment aren't checked against measurements."], "members": [{"member": "e⁻ + TeH(SiMe3) → Te(SiMe3) + H⁻ (X = H)", "ωB97M-V": 1.95, "PBE0-D3(BJ)": 2.1, "r²SCAN-D4": 2.02, "B2GP-PLYP-D3(BJ)": 2.14, "CCSD(T)": 2.02}, {"member": "e⁻ + Te(SiMe3)2 → Te(SiMe3) + SiMe3⁻ (X = SiMe3, trimethylsilyl)", "ωB97M-V": 2.06, "PBE0-D3(BJ)": 2.21, "r²SCAN-D4": 2.11, "B2GP-PLYP-D3(BJ)": 2.22, "CCSD(T)": 2.04}, {"member": "e⁻ + Te(SiMe3)F → Te(SiMe3) + F⁻ (X = F)", "ωB97M-V": 0.07, "PBE0-D3(BJ)": 0.1, "r²SCAN-D4": 0.11, "B2GP-PLYP-D3(BJ)": 0.01, "CCSD(T)": 0.1}, {"member": "e⁻ + Te(SiMe3)Cl → Te(SiMe3) + Cl⁻ (X = Cl)", "ωB97M-V": -0.99, "PBE0-D3(BJ)": -0.89, "r²SCAN-D4": -0.98, "B2GP-PLYP-D3(BJ)": -0.96, "CCSD(T)": -0.96}], "agreement": {"margin": 0.05, "all methods": {"on_each_member's_sign": {"agree": 3, "disagree": 0, "too_close_to_tell": 1}, "on_each_pair's_order": {"agree": 5, "disagree": 0, "too_close_to_tell": 1}}, "PBE0-D3(BJ) against ωB97M-V": {"on_each_member's_sign": {"agree": 4, "disagree": 0}, "on_each_pair's_order": {"agree": 6, "disagree": 0}, "mean_difference": 0.108, "mean_absolute_difference_as_percent_of_the_mean_size": 8.5, "mean_absolute_difference_in_changes_between_members_as_percent_of_their_mean_size": 3.7}, "r²SCAN-D4 against ωB97M-V": {"on_each_member's_sign": {"agree": 4, "disagree": 0}, "on_each_pair's_order": {"agree": 6, "disagree": 0}, "mean_difference": 0.0425, "mean_absolute_difference_as_percent_of_the_mean_size": 3.4, "mean_absolute_difference_in_changes_between_members_as_percent_of_their_mean_size": 1.7}, "B2GP-PLYP-D3(BJ) against ωB97M-V": {"on_each_member's_sign": {"agree": 3, "disagree": 0, "too_close_to_tell": 1}, "on_each_pair's_order": {"agree": 6, "disagree": 0}, "mean_difference": 0.08, "mean_absolute_difference_as_percent_of_the_mean_size": 8.7, "mean_absolute_difference_in_changes_between_members_as_percent_of_their_mean_size": 8.0}, "CCSD(T) against ωB97M-V": {"on_each_member's_sign": {"agree": 4, "disagree": 0}, "on_each_pair's_order": {"agree": 5, "disagree": 0, "too_close_to_tell": 1}, "mean_difference": 0.0275, "mean_absolute_difference_as_percent_of_the_mean_size": 3.0, "mean_absolute_difference_in_changes_between_members_as_percent_of_their_mean_size": 2.4}}}, {"quantity": "the threshold at 0 K of dissociative ionisation, in eV", "methods_and_checks": ["A threshold is the least energy that an electron has to bring for the parts at rest, with no barrier or resonance calculated, and a negative one means that the step gives out energy. Single points in PySCF, in a triple-zeta basis with diffuse functions (quadruple zeta for CCSD(T)), on ωB97X-D3(BJ) structures, with a shared spin–orbit shift and, unless the value is vertical, zero-point energy. A member may never have been made. Each ion has the lowest form that any start reached. Other isomers weren't searched for, and may lie lower. The check that follows covers only the members that are marked as within it. On 16 measured thresholds of dissociative ionisation (of halomethanes, three hydrides and three carbonyls), ωB97M-V is off by a mean of 0.25 eV (2.1%), which passes the limit of 3% that was set beforehand, as do its trends."], "members": [{"member": "e⁻ + TeH(SiMe3) → Te(SiMe3)⁺ + H + 2 e⁻ (X = H)", "ωB97M-V": 10.63, "PBE0-D3(BJ)": 10.56, "r²SCAN-D4": 10.58, "B2GP-PLYP-D3(BJ)": 10.53, "CCSD(T)": 10.68}, {"member": "e⁻ + Te(SiMe3)2 → Te(SiMe3)⁺ + SiMe3 + 2 e⁻ (X = SiMe3, trimethylsilyl)", "ωB97M-V": 10.91, "PBE0-D3(BJ)": 10.81, "r²SCAN-D4": 10.67, "B2GP-PLYP-D3(BJ)": 10.87, "CCSD(T)": 10.9}, {"member": "e⁻ + Te(SiMe3)F → Te(SiMe3)⁺ + F + 2 e⁻ (X = F)", "ωB97M-V": 11.33, "PBE0-D3(BJ)": 11.2, "r²SCAN-D4": 11.28, "B2GP-PLYP-D3(BJ)": 11.24, "CCSD(T)": 11.39}, {"member": "e⁻ + Te(SiMe3)Cl → Te(SiMe3)⁺ + Cl + 2 e⁻ (X = Cl)", "ωB97M-V": 10.52, "PBE0-D3(BJ)": 10.51, "r²SCAN-D4": 10.48, "B2GP-PLYP-D3(BJ)": 10.42, "CCSD(T)": 10.5}], "agreement": {"margin": 0.05, "all methods": {"on_each_member's_sign": {"agree": 4, "disagree": 0}, "on_each_pair's_order": {"agree": 5, "disagree": 0, "too_close_to_tell": 1}}, "PBE0-D3(BJ) against ωB97M-V": {"on_each_member's_sign": {"agree": 4, "disagree": 0}, "on_each_pair's_order": {"agree": 5, "disagree": 0, "too_close_to_tell": 1}, "mean_difference": -0.0775, "mean_absolute_difference_as_percent_of_the_mean_size": 0.7, "mean_absolute_difference_in_changes_between_members_as_percent_of_their_mean_size": 14.4}, "r²SCAN-D4 against ωB97M-V": {"on_each_member's_sign": {"agree": 4, "disagree": 0}, "on_each_pair's_order": {"agree": 6, "disagree": 0}, "mean_difference": -0.095, "mean_absolute_difference_as_percent_of_the_mean_size": 0.9, "mean_absolute_difference_in_changes_between_members_as_percent_of_their_mean_size": 22.1}, "B2GP-PLYP-D3(BJ) against ωB97M-V": {"on_each_member's_sign": {"agree": 4, "disagree": 0}, "on_each_pair's_order": {"agree": 6, "disagree": 0}, "mean_difference": -0.0825, "mean_absolute_difference_as_percent_of_the_mean_size": 0.8, "mean_absolute_difference_in_changes_between_members_as_percent_of_their_mean_size": 7.0}, "CCSD(T) against ωB97M-V": {"on_each_member's_sign": {"agree": 4, "disagree": 0}, "on_each_pair's_order": {"agree": 6, "disagree": 0}, "mean_difference": 0.02, "mean_absolute_difference_as_percent_of_the_mean_size": 0.3, "mean_absolute_difference_in_changes_between_members_as_percent_of_their_mean_size": 11.1}}}, {"quantity": "the threshold at 0 K of dissociative attachment, with the electron on what remains, in eV", "methods_and_checks": ["A threshold is the least energy that an electron has to bring for the parts at rest, with no barrier or resonance calculated, and a negative one means that the step gives out energy. Single points in PySCF, in a triple-zeta basis with diffuse functions (quadruple zeta for CCSD(T)), on ωB97X-D3(BJ) structures, with a shared spin–orbit shift and, unless the value is vertical, zero-point energy. A member may never have been made. Each ion has the lowest form that any start reached. Other isomers weren't searched for, and may lie lower. Thresholds of attachment aren't checked against measurements."], "members": [{"member": "e⁻ + TeH(SiMe3) → Te(SiMe3)⁻ + H (X = H)", "ωB97M-V": 0.58, "PBE0-D3(BJ)": 0.56, "r²SCAN-D4": 0.55, "B2GP-PLYP-D3(BJ)": 0.52, "CCSD(T)": 0.51}, {"member": "e⁻ + Te(SiMe3)2 → Te(SiMe3)⁻ + SiMe3 (X = SiMe3, trimethylsilyl)", "ωB97M-V": 0.85, "PBE0-D3(BJ)": 0.81, "r²SCAN-D4": 0.64, "B2GP-PLYP-D3(BJ)": 0.86, "CCSD(T)": 0.72}, {"member": "e⁻ + Te(SiMe3)F → Te(SiMe3)⁻ + F (X = F)", "ωB97M-V": 1.27, "PBE0-D3(BJ)": 1.2, "r²SCAN-D4": 1.25, "B2GP-PLYP-D3(BJ)": 1.23, "CCSD(T)": 1.21}, {"member": "e⁻ + Te(SiMe3)Cl → Te(SiMe3)⁻ + Cl (X = Cl)", "ωB97M-V": 0.46, "PBE0-D3(BJ)": 0.51, "r²SCAN-D4": 0.45, "B2GP-PLYP-D3(BJ)": 0.42, "CCSD(T)": 0.33}], "agreement": {"margin": 0.05, "all methods": {"on_each_member's_sign": {"agree": 4, "disagree": 0}, "on_each_pair's_order": {"agree": 5, "disagree": 0, "too_close_to_tell": 1}}, "PBE0-D3(BJ) against ωB97M-V": {"on_each_member's_sign": {"agree": 4, "disagree": 0}, "on_each_pair's_order": {"agree": 5, "disagree": 0, "too_close_to_tell": 1}, "mean_difference": -0.02, "mean_absolute_difference_as_percent_of_the_mean_size": 5.7, "mean_absolute_difference_in_changes_between_members_as_percent_of_their_mean_size": 14.1}, "r²SCAN-D4 against ωB97M-V": {"on_each_member's_sign": {"agree": 4, "disagree": 0}, "on_each_pair's_order": {"agree": 6, "disagree": 0}, "mean_difference": -0.0675, "mean_absolute_difference_as_percent_of_the_mean_size": 8.5, "mean_absolute_difference_in_changes_between_members_as_percent_of_their_mean_size": 22.6}, "B2GP-PLYP-D3(BJ) against ωB97M-V": {"on_each_member's_sign": {"agree": 4, "disagree": 0}, "on_each_pair's_order": {"agree": 6, "disagree": 0}, "mean_difference": -0.0325, "mean_absolute_difference_as_percent_of_the_mean_size": 4.7, "mean_absolute_difference_in_changes_between_members_as_percent_of_their_mean_size": 7.8}, "CCSD(T) against ωB97M-V": {"on_each_member's_sign": {"agree": 4, "disagree": 0}, "on_each_pair's_order": {"agree": 6, "disagree": 0}, "mean_difference": -0.0975, "mean_absolute_difference_as_percent_of_the_mean_size": 12.3, "mean_absolute_difference_in_changes_between_members_as_percent_of_their_mean_size": 10.0}}}]}